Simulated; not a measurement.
{"formula": "Rb2CuTaSe4", "space_group": "Fddd", "property": "band gap", "method": {"name": "HSE06, without phonons or spin–orbit coupling, but for the values that name the coupling", "program": "dft", "known_error": "In our tests on nine compounds of Cu with an early transition metal, HSE06 was usually too wide, by 0.3 eV on average, and in two such oxides of Ag it was within 0.25."}, "notes": ["HSE06's band edges were sought on its k-mesh, at points where the ground state's bands lie at or near their edges, and where its own levels pointed to a narrower gap. So a place that symmetry doesn't fix is usually taken from those bands, and is only rough.", "The change that spin–orbit coupling makes to the gap is from HSE06 made self-consistent with it.", "Coordinates of k are in the reciprocal axes of the conventional cell."], "structure": {"origin_choice": 2, "cell": {"a": 5.737, "b": 13.816, "c": 24.436}, "sites": [["Rb", "16g", 0.125, 0.125, 0.4457], ["Cu", "8a", 0.125, 0.125, 0.125], ["Ta", "8b", 0.125, 0.125, 0.625], ["Se", "32h", 0.1198, 0.2747, 0.9314]], "relaxed_in": "r²SCAN+rVV10", "starting_structure": "a measured one from the Crystallography Open Database"}, "values": {"band_gap_eV": 2.92, "gap_type": "indirect", "valence_top_at": "near k = (0.48, 0, 0)", "conduction_bottom_at": "near k = (0, 0, 0.44)", "least_direct_gap_eV": 3.08, "least_direct_gap_at": "near k = (0.48, 0, 0)", "band_gap_with_spin_orbit_eV": 2.86, "least_direct_gap_with_spin_orbit_eV": 3.03}, "ground_state": {"method": "r²SCAN+rVV10", "program": "dft", "energy_above_hull_meV_per_atom": 0, "band_gap_eV": 2.24, "band_gap_with_spin_orbit_eV": 2.2, "magnetic_order": "none"}, "run_times": {"this_property": ["HSE06 single point with band energies, 2 runs (16 atoms): 39 s (12 k-points, bands at 3 k-points) and 56 s (24 k-points, bands at 4 k-points) on 16 vCPUs (AMD EPYC).", "HSE06+SOC single point with band energies (16 atoms, 12 k-points, bands at 3 k-points): 3.0 min on 32 vCPUs (AMD EPYC).", "Together these used 2.0 vCPU-hours."]}}